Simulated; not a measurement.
{"formula": "Zn2SnSe4", "space_group": "I-4", "property": "point defect", "of": {"defect": "Se on Sn's site"}, "method": {"name": "HSE06 supercell at one k-point, with the atoms held where r²SCAN+rVV10 left them after a search in PBEsol, and corrected for its size", "program": "VASP 6.6.1, with our DFT code for the band gap and the permittivities, and pydefect 0.10.1 for the correction"}, "notes": ["Charges from +2 to −2 were calculated, in a supercell of 56 atoms whose images lie 11.2 Å apart. There, at one mean-value k-point, away from Γ, VASP relaxed 18 defect structures with PBEsol, and then, with r²SCAN+rVV10, the best at each charge that the defect held. A relaxation stops, often at its first step in the second functional, once it is predicted to gain under 4 meV more in the first or 8 meV in the second, and that gain is counted. One that runs out of steps may have up to 50 meV left. The size correction (after Kumagai and Oba) uses a static permittivity of 10.3 to 10.5 by axis.", "Only the nearest neighbours are listed, so longer bonds may be left out.", "The remaining notes are on the crystal's structure and ground state.", "The gap in r²SCAN+rVV10 is typically 20 to 30% too narrow, by our tests.", "With spin–orbit coupling a gap in r²SCAN+rVV10 is usually too narrow, so it needn't be nearer the real one than the gap without."], "caution": "Some of these results are doubtful; see the notes after them.", "structure": {"cell": {"a": 5.586, "c": 11.244}, "sites": [["Zn", "2a", 0, 0, 0], ["Zn", "2c", 0, 0.5, 0.25], ["Sn", "2b", 0, 0, 0.5], ["Se", "8g", 0.2277, 0.2586, 0.8634]], "relaxed_in": "r²SCAN+rVV10", "starting_structure": "a calculated one from the Alexandria database"}, "values": {"host_band_gap_eV": 1.77, "stable_charges": [1, 0, -1], "transition_levels": [{"charges": "+1/0", "above_valence_band_eV": 0.36, "below_conduction_band_eV": 1.41}, {"charges": "0/-1", "above_valence_band_eV": 1.47, "below_conduction_band_eV": 0.3}]}, "ground_state": {"method": "r²SCAN+rVV10", "program": "our DFT code", "energy_above_hull_meV_per_atom": 27, "magnetic_order": "none"}, "notes_on_the_results": {"notes": ["VASP then ran HSE06 on four of the defect's structures and on the perfect cell, with the atoms held. Those are the states that were stable in r²SCAN or might become so, and the hybrid hasn't tested any other charge. The valence-band top is the perfect cell's highest level, moved by r²SCAN's step from its k-point to the true top, and the gap of 1.8 eV is HSE06's by our DFT code. These values leave out spin–orbit coupling, which narrows the ground state's gap by 0.11 eV.", "As the Fermi level rises through the gap, the defect's charge goes from +1 to 0, then −1. (+1/0) lies 0.36 eV above the valence-band top and 1.41 eV below the conduction-band bottom. (0/−1) lies 1.47 eV above the valence-band top and 0.30 eV below the conduction-band bottom.", "Counting from the valence-band top, the study from r²SCAN+rVV10's energies, in the same gap, has (+1/0) at 0.25 eV; (0/−1) at 1.39 eV.", "At a charge of +1, with one unpaired electron and 78% of the atoms' spin on four Se, it has 4 Se at 2.46 to 2.56 Å, where Sn had 4 Se at 2.55 Å. At a charge of 0, it has 4 Se at 2.49 to 2.60 Å, where Sn had 4 Se at 2.55 Å. At a charge of −1, with one unpaired electron and 89% of the atoms' spin on two Se, it has 4 Se at 2.53 to 3.04 Å, where Sn had 4 Se at 2.55 Å, and lies 0.6 Å off the site.", "Another form of this crystal is 2 meV per atom lower, so this one may be unstable to a distortion that this supercell can't hold."], "on_the_method": {"known_error": "This sort of defect wasn't checked systematically, but donors' levels deeper than 0.1 eV were 0.3 eV from measured ones on average, and anion vacancies' 0.5 eV."}}, "run_times": {"this_property": ["Our DFT code, r²SCAN single point, 2 runs (7 atoms): 6 s (4×4×4 k-mesh) and 11 s (245 k-points) on 4 vCPUs (AMD EPYC).", "Our DFT code, r²SCAN single point with band energies, 3 runs (7 atoms): from 7 s (4×4×4 k-mesh, bands at 3 k-points) to 11 s (4×4×4 k-mesh, bands at 49 k-points) on 4 vCPUs (AMD EPYC), summing to 26 s.", "Our DFT code, HSE06 single point with band energies (7 atoms, 5×5×5 k-mesh, bands at 2 k-points): 86 s on 16 vCPUs (AMD EPYC).", "Our DFT code, r²SCAN DFPT Γ-point phonons, permittivity and Born charges with their ground state (7 atoms, 128 k-points, further k-points of its own for the field's response): 49 s on 16 vCPUs (AMD EPYC).", "pydefect, finite-size charge corrections, 19 runs: 2 to 3 s each on 4 vCPUs (AMD EPYC), summing to 44 s.", "Its runs, timed or not, include those on the perfect crystal, and the semilocal search for the defect's structures."]}}